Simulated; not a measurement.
{"formula": "HfAu4In", "space_group": "C2/m", "property": "surface energy and work function", "of": {"face": "(2 0 -1)", "termination": "half a plane of Au2In, with HfAu2 at 2.22 Å beneath it as cut"}, "method": {"name": "r²SCAN on a slab", "program": "dft", "known_error": "In our r²SCAN tests, work functions were 0.2 eV too low on average and up to 0.7 (37 faces of 16 crystals), and five elements' mean surface energies within 21% of measurement; compounds' are untested."}, "notes": ["The surface stress is rough: in our test on one face of a metal, it went from 0.8 to 1.9 N/m with the mesh and the thickness.", "The cut leaves half of one plane on each side, and a face that ends in a whole plane can have very different values.", "The slab is bare and stoichiometric. A learned potential (PET-OMat) chose its cut and starting positions, from which r²SCAN relaxed it. A reconstruction may have been missed, and no other thickness was tried.", "The values leave out spin–orbit coupling."], "values": {"surface_energy_J_per_m2": 1.33, "work_function_eV": 4.4, "tensile_surface_stress_averaged_over_directions_N_per_m": 1.5, "outer_atoms_move_out_from_slab_middle_A": {"Au": {"least": -0.41, "greatest": -0.15}, "In": -0.17}}, "structure": {"cell": {"a": 9.301, "b": 3.668, "c": 7.086, "beta": 111.56}, "sites": [["Hf", "2a", 0, 0, 0], ["Au", "4i", 0.3356, 0, 0.1577], ["Au", "4i", 0.3339, 0, 0.677], ["In", "2c", 0, 0, 0.5]], "relaxed_in": "r²SCAN", "starting_structure": "a calculated one from the Alexandria database", "slab": {"atoms": 48, "thickness_A": 17.8, "surface_cell": {"a": 7.34, "b": 7.14, "gamma": 75.1}}}, "ground_state": {"method": "r²SCAN", "program": "dft", "energy_above_hull_meV_per_atom": 9, "magnetic_order": "none"}, "notes_on_the_results": {"notes": ["The cut breaks 19.8 Au–Au (2.86 to 3.40 Å), 19.8 Au–In (2.89 to 2.98 Å) and 11.9 Hf–Au (2.86 to 2.90 Å) bonds per nm², for the two new faces together.", "Another cut of this face gives 1.35 J/m²."]}, "run_times": {"this_property": ["The learned potential PET-OMat, first guess at the structure, which DFT may not use (6 atoms): 12 s on 4 vCPUs (AMD EPYC).", "The learned potential PET-OMat, screening and relaxations of candidate slabs, 3 runs (at most 112 atoms): from 46 s (1 face) to 4.9 min (16 faces) on 16 vCPUs (AMD EPYC), summing to 6.9 min.", "r²SCAN relaxation in a fixed cell, 5 runs (cell with vacuum): from 37 s (24 atoms, 40 k-points, 4 steps) to 4.5 min (48 atoms, 30 k-points, 6 steps) on 16 vCPUs, summing to 12 min.", "r²SCAN single point, 9 runs: from 25 s (6 atoms, 1,800 k-points) to 7.2 min (48 atoms, 64 k-points, cell with vacuum) on 16 vCPUs (Intel Xeon), summing to 21 min.", "Together these used 11 vCPU-hours.", "These runs were for 5 cuts of its faces together."]}}